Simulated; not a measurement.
{"formula": "NbBS", "space_group": "R-3m", "property": "optical response and colour of a metal", "method": {"name": "r²SCAN+rVV10", "program": "dft", "known_error": "In our tests on 21 metals, its reflectance near 633 nm missed the measured one by 4 percentage points in the median, but by 19 to 28 in copper, TiN and AuAl₂, and in an earlier test by 38 in VN."}, "notes": ["The spectrum is that of independent particles, without local fields or spin–orbit coupling. The free electrons' damping isn't calculated, but taken as 0.1 eV. The transitions between bands are smeared by 0.1 eV, and their lifetimes, which would smooth peaks and dips, are left out.", "A reflectance is a flat surface's at normal incidence, and the colour is that of its mirror reflection in daylight. They and ε are means over polarisations. The film is free-standing and has that mean ε, and the sunlight is AM1.5G. The sphere is far smaller than the wavelength, and a value for a range is a mean over photon energy. The dip is the lowest clear local minimum from 390 to 750 nm, and its place is only rough.", "Local fields would change ε most for light polarised perpendicular to its layers.", "The lowest plasmon is taken as the first energy at which ε₁ rises through zero with an ε₂ under 2, or under 5 if that zero is sharp. The strongest peak of energy loss can lie far higher. Over 8 eV ε₁ often grazes zero, so the plasmon can be many eV wide, and another zero could have counted. Its energy hasn't been tested against measurement."], "caution": "The crystal's structure or ground state is in some doubt; see the notes after the results.", "values": {"unscreened_plasma_energy_of_free_electrons_eV": 2.78, "least_unscreened_plasma_energy_over_polarisations_eV": 0.3, "polarisation_of_plasmon_and_onset": "across c", "lowest_plasmon_eV": 22.49, "interband_onset_eV": null, "reflectance_percent": {"450 nm": 41, "550 nm": 42, "633 nm": 40, "650 nm": 38}, "permittivity_at_633_nm": {"ε1": 14, "ε2": 9.2}, "dip_in_reflectance": {"wavelength_nm": 730, "reflectance_percent": 37}, "interband_ε2": {"0.5 eV": 28, "0.75 eV": 29, "1 eV": 18, "1.25 eV": 9.5, "1.5 eV": 8.0, "2 eV": 10, "3 eV": 12, "5 eV": 14}, "colour_CIELAB": {"L*": 71, "a*": -1, "b*": 1, "C*": 2}, "sunlight_absorbed_by_an_opaque_piece_percent": 55, "daylight_through_a_10_nm_film_percent": 31, "width_of_hyperbolic_range_eV": 0.0, "absorption_of_a_small_sphere_in_water_um2_per_um3": {"400 to 700 nm": 11, "700 to 1350 nm": 6.4}, "mean_interband_ε2_from_800_to_2500_nm": 18}, "structure": {"cell": {"a": 3.201, "c": 28.603}, "sites": [["Nb", "6c", 0, 0, 0.0554], ["B", "6c", 0, 0, 0.3336], ["S", "6c", 0, 0, 0.2208]], "relaxed_in": "r²SCAN+rVV10", "starting_structure": "a calculated one from the Open Quantum Materials Database"}, "ground_state": {"method": "r²SCAN+rVV10", "program": "dft", "energy_above_hull_meV_per_atom": 18, "magnetic_order": "none"}, "notes_on_the_results": {"notes": ["The free electrons' plasma energy is 2.78 eV (3.4 across c and 0.3 along c). The plasmon is given for light polarised across c, where the crystal conducts best. That polarisation's ε₁ first rises through zero at 1.40 eV, but with an ε₂ of 10 that is too damped to count as a plasmon. The lowest zero that is sharp, or has little loss, is the plasmon at 22.49 eV.", "Up to 8 eV, the mean ε₂ of the transitions between bands has local peaks of 30 at 0.6 eV, 14 at 2.6 eV and 14 at 4.9 eV. For light polarised across c, the ε₂ of the transitions between bands is already over 1 at 0.3 eV, the lowest energy that is looked at, so no onset is given. A clear window, in which it stays under 1 just above the plasmon, is looked for only where the plasmon lies under 5 eV.", "At 633 nm, depending on the polarisation, it reflects 37% across c and 45% along c, a contrast of 8 points.", "Between 0.5 and 5 eV, a small sphere of it in water absorbs with its most prominent peak at 1.36 eV, where its cross-section for each volume is 9.4 μm² per μm³ and ε is −1.4 + 10i for the polarisation that absorbs most. By 5 eV that cross-section has risen further, to 34. The sphere's plasmon needs ε₁ near −3.5 and a small ε₂.", "From 0.3 eV, the lowest energy that is looked at, to 1.39 eV, ε₁ is negative for one polarisation and positive for another, and that is the widest of several such stretches. But to count as hyperbolic it has to be larger in size than ε₂ in both, and no such range is 0.05 eV wide. Within that stretch it comes nearest at 0.30 eV, where ε is −58 + 67i across c and 17 + 0.72i along c.", "The remaining notes are on the crystal's structure and ground state.", "The crystal lies 18 meV per atom above another structure of this formula, one from our own calculations in space group R3m."]}, "run_times": {"this_property": ["r²SCAN+rVV10 single point with independent-particle optics (6 atoms, 784 k-points, 37 empty bands, k·p interpolation between the k-points): 18 min on 4 vCPUs (AMD EPYC 9R45)."]}}